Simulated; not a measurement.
{"formula": "Ni3RhSi2", "space_group": "Pmc2_1", "property": "relaxed structure and formation energy", "method": {"name": "r²SCAN", "program": "dft", "known_error": "On alloys and other crystals with few anions or none in our tests, it missed measured formation enthalpies by 0.05 eV per atom and volumes by 1.5% on average. Its competing phases and elements may have used any of our builds. Put on one zero, their energies agreed within 0.13 meV per atom in nine of ten, but about one magnetic run in fifty ended in another state."}, "notes": ["A learned potential took the relaxation's first steps, and DFT finished it. No distortion of lower symmetry was looked for, except any that an order of spins or orbitals brings, so the crystal may be unstable against one.", "The hull is built from a list of measured and predicted phases of these elements, in the same method. Most of those were relaxed by a learned potential and then loosely by DFT, which in a few left the potential's cell as it was.", "In our tests the cohesive energies of 22 transition metals missed by 0.4 eV per atom on average, and a compound carries its elements' errors in proportion.", "The states at the Fermi level are averaged over about 0.1 eV.", "A label such as Ni1 counts that element's sites, in the structure's order.", "The formation energy is relative to ferromagnetic fcc Ni, fcc Rh and diamond Si.", "Our list of phases has no other structure of this formula, so none was compared."], "values": {"formation_energy_eV_per_atom": -0.628, "energy_above_hull_meV_per_atom": 0, "cohesive_energy_eV_per_atom": 5.42, "band_gap_eV": 0.0, "states_at_fermi_level_per_eV_per_atom": 0.29, "unenhanced_sommerfeld_coefficient_mJ_per_K2_per_mol_of_atoms": 0.68, "density_g_per_cm3": 8.09, "volume_Å3_per_atom": 11.47, "magnetic_order": "none", "dimensions_of_bonding": 3, "is_polar": true, "nearest_neighbours_Å": {"Ni–Si": 2.19, "Rh–Si": 2.41}, "neighbours": {"Ni1": "5 Si (1 at 2.38, 2 at 2.43 and 2 at 2.53 Å) and 8 Ni at 2.62 to 2.96 Å", "Ni2": "4 Si (1 at 2.25, 2 at 2.27 and 1 at 2.30 Å), 4 Ni (2 at 2.54, 1 at 2.64 and 1 at 2.70 Å) and 4 Rh (2 at 2.67 and 2 at 2.80 Å) [distorted cuboctahedron]", "Ni3": "4 Si (1 at 2.19, 1 at 2.26 and 2 at 2.30 Å), 6 Ni (2 at 2.54, 2 at 2.62 and 2 at 2.75 Å) and 2 Rh at 2.71 and 2.74 Å [distorted cuboctahedron]", "Rh": "5 Si (1 at 2.41, 2 at 2.42 and 2 at 2.56 Å), 6 Ni at 2.67 to 2.80 Å and 2 Rh at 2.96 Å", "Si1": "5 Ni (1 at 2.25, 3 at 2.30 and 1 at 2.38 Å) and 4 Rh (2 at 2.42 and 2 at 2.56 Å)", "Si2": "8 Ni at 2.19 to 2.53 Å and 1 Rh at 2.41 Å"}, "shortest_distances_of_other_pairs_Å": {"Si–Si": 3.23}, "lowest_mixture_of_other_formulas": [{"formula": "Ni2Si", "space_group": "Pnma", "share_of_atoms": 0.5, "formation_energy_eV_per_atom": -0.529, "structure_is_from": "the Materials Project"}, {"formula": "NiRhSi", "space_group": "Pnma", "share_of_atoms": 0.5, "formation_energy_eV_per_atom": -0.722, "structure_is_by_analogy": true}], "energy_above_that_mixture_meV_per_atom": -3}, "structure": {"cell": {"a": 3.599, "b": 6.893, "c": 5.549}, "sites": [["Ni", "2a", 0, 0.0738, 0], ["Ni", "2a", 0, 0.3004, 0.3976], ["Ni", "2b", 0.5, 0.1874, 0.6882], ["Rh", "2b", 0.5, 0.4244, 0.078], ["Si", "2a", 0, 0.3767, 0.7925], ["Si", "2b", 0.5, 0.1195, 0.2892]], "relaxed_in": "r²SCAN", "before_relaxation": {"source": "a calculated one from the Alexandria database", "space_group": "Pmc2_1", "cell": {"a": 3.642, "b": 6.987, "c": 5.578}, "sites": [["Ni", "2a", 0, 0.0717, 0], ["Ni", "2a", 0, 0.3007, 0.3963], ["Ni", "2b", 0.5, 0.1865, 0.6891], ["Rh", "2b", 0.5, 0.4263, 0.0781], ["Si", "2a", 0, 0.3757, 0.7939], ["Si", "2b", 0.5, 0.1208, 0.287]]}}, "notes_on_the_results": {"notes": ["The relaxed crystal is itself among the listed phases, one from Alexandria.", "No lower state came from starting with parallel or opposed spins."]}, "run_times": {"relaxation_and_ground_state": ["The learned potential PET-OMat, first guess at the structure, which DFT may not use (12 atoms): 12 s on 4 vCPUs (AMD EPYC).", "r²SCAN single point, 10 runs: from 13 s (12 atoms, 270 k-points, light settings) to 2.0 min (24 atoms, 120 k-points, spin-polarised, light settings) on 4 vCPUs, summing to 6.7 min.", "r²SCAN single point, 3 runs (spin-polarised, light settings): from 9 s (12 atoms, 240 k-points) to 40 s (24 atoms, 135 k-points) on 16 vCPUs (AMD EPYC), summing to 71 s.", "r²SCAN relaxation (12 atoms, 280 k-points, 5 steps): 39 s on 4 vCPUs (Intel Xeon Platinum 8488C).", "r²SCAN single point with band energies (12 atoms, 320 k-points, bands at 282 k-points): 51 s on 4 vCPUs (Intel Xeon 6975P-C).", "Together these used 52 vCPU-minutes."]}}